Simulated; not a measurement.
{"formula": "Cs2ZrGe2O7", "space_group": "C2/c", "property": "spin–orbit splittings at the band edges", "method": {"name": "r²SCAN with spin–orbit coupling", "program": "dft", "known_error": "In our tests on 11 semiconductors with no atom heavier than tellurium, r²SCAN's split-off energies were typically 5% under the measured ones (in Carrier and Wei, arXiv:cond-mat/0403409), while its gaps are usually too narrow, and its spin splittings have had only one test against measurement (Sakano et al., arXiv:1205.3005)."}, "notes": ["The bands, and so the gap, were made self-consistent with spin–orbit coupling, with no atom moved.", "The crystal has an inversion, which with time reversal keeps every level twofold, so no band's spins are split.", "The remaining notes are on the crystal's structure and ground state.", "The gap in r²SCAN is typically 20 to 30% too narrow, by our tests."], "values": {"r²SCAN_gap_without_the_coupling_eV": 4.68, "r²SCAN_gap_with_the_coupling_eV": 4.68, "valence_top_at": "Γ", "conduction_bottom_at": "Γ", "valence_spin_splitting_meV": 0, "valence_spin_splitting_coefficient_α_eV_Å": 0, "conduction_spin_splitting_meV": 0, "conduction_spin_splitting_coefficient_α_eV_Å": 0}, "structure": {"cell": {"a": 10.17, "b": 5.84, "c": 13.755, "beta": 104.86}, "sites": [["Cs", "8f", 0.1479, 0.2266, 0.6805], ["Zr", "4c", 0.25, 0.25, 0], ["Ge", "8f", 0.0412, 0.2681, 0.3797], ["O", "4e", 0, 0.1902, 0.25], ["O", "8f", 0.1158, 0.2879, 0.0921], ["O", "8f", 0.1264, 0.4704, 0.8917], ["O", "8f", 0.1399, 0.036, 0.4342]], "relaxed_in": "r²SCAN", "starting_structure": "a guess, made by putting other elements into another crystal's structure, and relaxing or resizing it with learned potentials"}, "ground_state": {"method": "r²SCAN", "program": "dft", "energy_above_hull_meV_per_atom": 0, "magnetic_order": "none"}, "notes_on_the_results": {"notes": ["Without the coupling, neither edge is a threefold level that lies clear of the other bands, so no split-off energy is given."]}, "run_times": {"this_property": ["r²SCAN+SOC single point with band energies (24 atoms, 30 k-points, with a search for the band edges over many further k-points): 58 s on 16 vCPUs (Intel Xeon)."]}}